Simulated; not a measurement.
{"formula": "Pt2RhSn", "space_group": "P4/mmm", "property": "optical response and colour of a metal", "method": {"name": "r²SCAN", "program": "dft", "known_error": "In our tests on 21 metals, its reflectance near 633 nm missed the measured one by 4 percentage points in the median, but by 19 to 28 in copper, TiN and AuAl₂, and in an earlier test by 38 in VN."}, "notes": ["The spectrum is that of independent particles, without local fields or spin–orbit coupling. The free electrons' damping isn't calculated, but taken as 0.1 eV. The transitions between bands are smeared by 0.1 eV, and their lifetimes, which would smooth peaks and dips, are left out.", "A reflectance is a flat surface's at normal incidence, and the colour is that of its mirror reflection in daylight. They and ε are means over polarisations. The film is free-standing and has that mean ε, and the sunlight is AM1.5G. The sphere is far smaller than the wavelength, and a value for a range is a mean over photon energy.", "The lowest plasmon is taken as the first energy at which ε₁ rises through zero with an ε₂ under 2, or under 5 if that zero is sharp. The strongest peak of energy loss can lie far higher. Over 8 eV ε₁ often grazes zero, so the plasmon can be many eV wide, and another zero could have counted. Its energy hasn't been tested against measurement."], "values": {"unscreened_plasma_energy_of_free_electrons_eV": 3.33, "least_unscreened_plasma_energy_over_polarisations_eV": 3.2, "polarisation_of_plasmon_and_onset": "along c", "lowest_plasmon_eV": 19.18, "interband_onset_eV": null, "reflectance_percent": {"450 nm": 59, "550 nm": 62, "633 nm": 64, "650 nm": 65}, "permittivity_at_633_nm": {"ε1": -3.3, "ε2": 38}, "interband_ε2": {"0.5 eV": 15, "0.75 eV": 22, "1 eV": 31, "1.25 eV": 37, "1.5 eV": 49, "2 eV": 36, "3 eV": 19, "5 eV": 7.9}, "plasmonic_quality_−ε1/ε2_at_633_nm": 0.09, "colour_CIELAB": {"L*": 83, "a*": 1, "b*": 3, "C*": 3}, "sunlight_absorbed_by_an_opaque_piece_percent": 39, "daylight_through_a_10_nm_film_percent": 14, "width_of_hyperbolic_range_eV": 0.0, "absorption_of_a_small_sphere_in_water_um2_per_um3": {"400 to 700 nm": 10, "700 to 1350 nm": 2.2}, "mean_interband_ε2_from_800_to_2500_nm": 31}, "structure": {"cell": {"a": 3.953, "c": 4.057}, "sites": [["Pt", "2e", 0, 0.5, 0.5], ["Rh", "1a", 0, 0, 0], ["Sn", "1c", 0.5, 0.5, 0]], "relaxed_in": "r²SCAN", "starting_structure": "a calculated one from the Open Quantum Materials Database"}, "ground_state": {"method": "r²SCAN", "program": "dft", "energy_above_hull_meV_per_atom": 0, "magnetic_order": "none"}, "notes_on_the_results": {"notes": ["The DFT code found the electrons' ground state again for the spectrum, with its own PAW datasets, at the structure that an earlier build had relaxed. The spectrum's ε₁ includes, at each photon energy, the part from the empty bands above those that are summed, and from the atoms' cores where their datasets allow that.", "The free electrons' plasma energy is 3.33 eV (3.2 across c and 3.6 along c). The plasmon is given for light polarised along c, where the crystal conducts best. That polarisation's ε₁ first rises through zero at 0.52 eV, but with an ε₂ of 21 that is too damped to count as a plasmon. The lowest zero that is sharp, or has little loss, is the plasmon at 19.18 eV.", "Up to 8 eV, the mean ε₂ of the transitions between bands has a local peak of 53 at 1.6 eV. For light polarised along c, the ε₂ of the transitions between bands is already over 1 at 0.3 eV, the lowest energy that is looked at, so no onset is given. A clear window, in which it stays under 1 just above the plasmon, is looked for only where the plasmon lies under 5 eV.", "At 633 nm, by axis, ε is −9.2 + 42i across c and 8.5 + 30i along c. Depending on the polarisation, it reflects 68% across c and 56% along c, a contrast of 12 points.", "The absorption of a small sphere of it in water has no strong, clear peak between 0.5 and 5 eV, but rises to 62 μm² per μm³ by 5 eV. The sphere's plasmon needs ε₁ near −3.5 and a small ε₂.", "From 1.75 eV to 2.61 eV, ε₁ is negative for one polarisation and positive for another, and that is the widest of several such stretches. But to count as hyperbolic it has to be larger in size than ε₂ in both, and no such range is 0.05 eV wide. Within that stretch it comes nearest at 2.06 eV, where ε is −9.7 + 36i across c and 7.9 + 29i along c.", "ε₁ only grazes zero at the plasmon of 19.18 eV, so a small change in ε₁ would remove that crossing. From 19.04 eV, where it turns negative, up to the plasmon, it stays within 0.04 of zero."]}, "run_times": {"this_property": ["r²SCAN single point with independent-particle optics (4 atoms, 896 k-points, 35 empty bands, k·p interpolation between 448 of the k-points): 22 s on 16 vCPUs (Intel Xeon)."]}}